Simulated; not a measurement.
{"formula": "CsKNa2Li12Si4O16", "space_group": "I4/m", "property": "dielectric response", "method": {"name": "r²SCAN perturbation theory, at 0 K", "program": "dft", "known_error": "In our tests against measurements, in r²SCAN, electronic permittivities of main-group and closed-shell compounds were typically 4% too high (65 crystals), and static ones under 20 were 4% off (85, mostly measured at room temperature)."}, "notes": ["The indices and the reflectance, at normal incidence, hold well below the gap and above the vibrations, and the polarisability is by Clausius and Mossotti's relation. A single permittivity is a mean over directions, and the single index and the reflectance follow from the mean electronic permittivity. The principal indices are listed lowest first, and the birefringence is their spread.", "Tensors have x along a and y in the plane of a and b, and a Born tensor is that of the atom at its site's listed position, with a row for each direction of the field. An element's sites are numbered in the structure's order.", "The listed frequencies are harmonic, at Γ and transverse, with each degenerate set given once. Stability away from Γ wasn't calculated.", "The remaining notes are on the crystal's structure and ground state.", "The gap in r²SCAN is typically 20 to 30% too narrow, by our tests."], "values": {"static_permittivity": 9.74, "electronic_permittivity": 2.63, "ionic_permittivity": 7.12, "refractive_index": 1.62, "principal_refractive_indices": [1.613, 1.624, 1.624], "birefringence": 0.011, "reflectance_below_the_gap": 0.056, "electronic_polarisability_Å3_per_formula_unit": 32.3, "static_permittivity_tensor": [[11.2, 0, 0], [0, 11.2, 0], [0, 0, 6.82]], "electronic_permittivity_tensor": [[2.64, 0, 0], [0, 2.64, 0], [0, 0, 2.6]], "born_charges_e": [{"site": "Cs", "mean": 1.44, "tensor": [[1.41, -0.05, 0], [0.05, 1.41, 0], [0, 0, 1.5]]}, {"site": "K", "mean": 1.15, "tensor": [[1.2, -0.01, 0], [0.01, 1.2, 0], [0, 0, 1.03]]}, {"site": "Na", "mean": 1.07, "tensor": [[1.07, 0.02, 0], [-0.02, 1.07, 0], [0, 0, 1.06]]}, {"site": "Li1", "mean": 1.06, "tensor": [[1.05, 0.04, 0], [0.03, 1.01, 0], [0, 0, 1.11]]}, {"site": "Li2", "mean": 0.99, "tensor": [[1.04, 0.01, -0.12], [0.01, 1.01, 0.08], [-0.07, 0.09, 0.94]]}, {"site": "Si", "mean": 2.72, "tensor": [[2.69, 0.04, 0], [-0.05, 2.66, 0], [0, 0, 2.81]]}, {"site": "O1", "mean": -1.72, "tensor": [[-1.97, 0.41, 0], [0.48, -1.69, 0], [0, 0, -1.5]]}, {"site": "O2", "mean": -1.69, "tensor": [[-1.51, -0.32, 0], [-0.29, -2.11, 0], [0, 0, -1.44]]}, {"site": "O3", "mean": -1.77, "tensor": [[-1.53, 0.04, 0.07], [0.03, -1.77, -0.36], [0.05, -0.36, -2.0]]}], "infrared_active_frequencies_cm-1": [71, 78, 132, 150, 158, 161, 193, 209, 213, 228, 259, 267, 358, 404, 410, 416, 454, 460, 480, 527, 543, 560, 566, 582, 842, 889, 913, 946], "permittivity_that_each_adds": [1.33, 0.23, 1.17, 0.32, 0.02, 0.07, 0.45, 1.34, 0.01, 0.02, 0.35, 0.04, 0.14, 0.28, 0.08, 0.01, 0.05, 0.09, 0.06, 0.2, 0.23, 0.0, 0.2, 0.0, 0.01, 0.13, 0.14, 0.13], "other_optical_frequencies_cm-1": [57, 105, 116, 123, 152, 162, 168, 183, 187, 202, 209, 226, 242, 244, 249, 270, 273, 298, 354, 370, 383, 383, 385, 391, 408, 433, 445, 452, 469, 477, 487, 490, 514, 521, 532, 539, 575, 581, 592, 599, 603, 619, 833, 835, 887, 897, 913, 915, 915, 931], "highest_polar_longitudinal_frequency_cm-1": 1009}, "structure": {"cell": {"a": 10.995, "c": 6.363}, "sites": [["Cs", "2a", 0, 0, 0], ["K", "2b", 0, 0, 0.5], ["Na", "4d", 0, 0.5, 0.25], ["Li", "8h", 0.0747, 0.289, 0], ["Li", "16i", 0.1135, 0.7572, 0.2585], ["Si", "8h", 0.2142, 0.5789, 0], ["O", "8h", 0.0979, 0.6716, 0], ["O", "8h", 0.1626, 0.4383, 0], ["O", "16i", 0.0956, 0.2058, 0.2846]], "relaxed_in": "r²SCAN", "starting_structure": "a calculated one from the Materials Project"}, "ground_state": {"method": "r²SCAN", "program": "dft", "energy_above_hull_meV_per_atom": 0, "magnetic_order": "none"}, "notes_on_the_results": {"notes": ["Of the 7.12 that the ions add to the mean permittivity, 1.34 comes from the vibration at 209 cm⁻¹ (kinetic energy 37% O, 33% Li and 21% Na), 1.33 from that at 71 cm⁻¹ (76% Cs and 11% O) and 1.17 from that at 132 cm⁻¹ (59% K, 19% Li and 14% O). The polar vibrations' mean frequency, weighted by what each adds and taken over inverse squares, is 126 cm⁻¹.", "The lowest optical vibration's kinetic energy is 54% Li and 45% O, and the highest one's 55% O and 44% Si.", "The structure's symmetry forbids piezoelectricity."]}, "run_times": {"this_property": ["r²SCAN DFPT Γ-point phonons, permittivity and Born charges with their ground state (36 atoms, 32 k-points, further k-points of its own for the field's response): 69 s on 16 vCPUs (AMD EPYC)."]}}